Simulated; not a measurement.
{"material": "amorphous SiO₂/largely crystalline HfO₂ with an oxide layer of 50% Al and 50% La", "family": "dipole layers between amorphous silica and largely crystalline hafnia", "design": {"dopant": "Al", "codopant": "La", "share": 50}, "added_cations_1e14_per_cm2": {"Al": 3.63, "La": 3.63}, "method": "Learned potentials made this structure. NEP89 quenched the two films, and PET-MAD relaxed them, and then, with every mass set to 25 u, melted the middle of the stack at 5000 K, held it at 3200 K for 4.5 ps, cooled it to 1400 K in 9 ps and then to 100 K, and relaxed it. r²SCAN at 500 eV (PAW, Γ point, dipole correction) then relaxed it for up to 12 steps, towards 0.12 eV/Å. Atoms tagged 0 stayed where the potentials put them, and those tagged 2 moved as one body. The undoped stacks' and crystalline oxides' values were calculated beforehand in the DFT code, with the same PAW files. A threshold shift is the vacuum step of a blank, which is the same stack with a layer of HfO₂, less this stack's.", "check_against_measurements": "This method missed its check: for six elements, differences between mean shifts were 0.32 V off, where 0.25 was allowed and predicting no change gives 0.44. That supports a large change's direction, and not its size. The other quantities are unchecked. Measured with Al alone, in other stacks: +40 mV for each 10¹⁴/cm² (Suarez-Segovia et al., IEEE Electron Device Letters), and +0.12 V for 0.56 nm of its oxide (Zheng et al., IEEE Transactions on Electron Devices, 2022).", "limits": "There is no silicon channel, gate metal or fixed charge, and the layer was put at the interface by hand. The potentials have no explicit long-range electrostatics. PET-MAD's energies favour large dipoles more than r²SCAN's do, so it probably exaggerates differences between layers. The slab's free faces can set its gap. The melt's height is fixed by an assumed volume for each oxide, which the added thickness mostly repeats.", "note": "This is one small glass. Its step scatters from glass to glass by 0.6 to 1.2 V, depending on the layer, so only the mean of many is a prediction. A state's shares are as the DFT code divides it among the atoms, and another division would give other shares.", "zero_of_the_shifts": "The blank only adds HfO₂ to HfO₂, which should shift nothing, yet its vacuum step lies 0.26 ± 0.05 V from that of the stack with no layer, for an unknown cause. So the zero of these shifts is unsure by about that much, and those from the blank were mostly more negative than the measured ones.", "threshold_shift_of_all_cells_V": {"mean": -0.405, "standard_error": 0.08, "cells": 128, "mean_from_the_stack_with_no_layer": -0.14}, "r2SCAN": {"vacuum_step_hafnia_less_silica_eV": -1.502, "slab_gap_eV": 4.087, "highest_filled_state_shares": {"O": 0.92, "Si": 0.01, "Hf": 0.01, "La": 0.04, "Al": 0.02}, "lowest_empty_state_shares": {"O": 0.4, "Si": 0.0, "Hf": 0.59, "La": 0.0, "Al": 0.0}, "threshold_shift_V": 0.706, "largest_force_left_eV_per_angstrom": 0.117, "dopants": {"Al": {"effective_coordination_number": 3.9, "oxygen_bond_angstrom": 1.762, "share_of_its_oxygens_on_Si": 0.67, "share_of_its_oxygens_on_Hf": 0.33}, "La": {"effective_coordination_number": 4.5, "oxygen_bond_angstrom": 2.375, "share_of_its_oxygens_on_Si": 0.33, "share_of_its_oxygens_on_Hf": 0.6}}, "Si_O_Si_bridges": 39, "oxygens_on_one_Si": 17, "O_O_bonds": 0}, "structure_from_the_learned_potentials": {"cell_angstrom": [10.5, 10.5, 29.0], "elements": "O Si O O Si O O O Si O O O Si Si O O Si O O Si Si Si O O O O O O O Si Si O O Si O Si Si O Si O O O O O O O Si O O Si O Si O Si O Si O O O Si O O O Si O O Si Si O O O O O O Hf O O Hf O Hf O Hf O O Hf O O O O O O Hf O O Hf Hf O O Hf O Hf O O O O O O Hf Hf Hf O Hf O Hf Hf O Hf O O O O Hf O O O Hf Hf O O Hf O O O Hf O O Hf O O O Hf O O O O O La O O O La O Al O O O La Al La O O Al Al O", "tags": "11101001111001111000000001101101110011010000100011111010011010010000101122212222121121212211212111112211211111222112112211221221122212111222122111111111111111111111", "positions_angstrom": [[1.355, 7.494, 15.338], [0.916, 6.144, 14.487], [5.99, 6.197, 9.214], [5.727, 4.44, 7.388], [7.595, 8.253, 11.772], [9.86, 3.636, 5.988], [4.069, 10.345, 7.727], [9.543, 5.945, 10.545], [10.33, 1.79, 14.996], [6.817, 3.665, 9.618], [7.792, 8.614, 13.353], [3.89, 1.062, 5.384], [5.192, 7.603, 6.172], [6.898, 10.361, 9.739], [7.97, 4.881, 13.679], [3.297, 5.662, 8.992], [1.728, 5.899, 9.256], [2.062, 2.992, 5.737], [9.553, 6.292, 6.146], [6.739, 4.906, 8.545], [4.602, 10.347, 6.181], [10.162, 10.208, 6.614], [0.714, 2.523, 7.924], [4.682, 3.587, 5.3], [3.867, 2.398, 7.643], [1.205, 7.398, 10.106], [3.283, 1.542, 9.931], [0.279, 1.008, 5.817], [9.187, 2.679, 9.311], [9.768, 7.412, 10.04], [3.622, 2.554, 6.023], [3.918, 7.8, 10.148], [9.063, 2.51, 14.246], [7.054, 8.056, 14.712], [6.201, 0.14, 6.349], [4.479, 6.776, 9.016], [2.521, 8.348, 10.808], [0.633, 1.338, 10.303], [4.22, 1.172, 8.669], [2.159, 9.774, 10.176], [7.399, 4.626, 5.412], [4.439, 8.884, 5.474], [8.222, 4.952, 7.859], [5.248, 6.187, 5.378], [5.655, 0.824, 9.317], [1.017, 6.368, 7.854], [5.783, 4.693, 5.795], [9.318, 7.638, 8.482], [1.373, 4.808, 10.347], [8.824, 3.558, 13.043], [6.63, 9.272, 10.91], [2.081, 0.796, 10.747], [0.03, 0.26, 14.659], [8.778, 4.847, 6.312], [9.074, 8.475, 11.014], [7.301, 9.563, 6.852], [8.658, 9.953, 6.073], [7.884, 3.057, 11.842], [6.439, 9.303, 15.478], [10.303, 7.266, 7.238], [7.813, 1.007, 10.387], [10.142, 0.188, 8.168], [4.367, 7.405, 7.542], [7.894, 2.634, 10.284], [7.586, 9.566, 8.454], [0.325, 8.695, 6.584], [10.347, 1.604, 8.935], [0.586, 2.57, 6.309], [10.267, 3.855, 12.47], [6.732, 8.081, 6.449], [2.32, 1.009, 12.299], [7.015, 6.772, 11.722], [8.786, 9.392, 21.686], [5.286, 6.669, 21.885], [1.787, 8.143, 23.271], [7.41, 8.048, 19.165], [3.528, 1.748, 23.694], [0.033, 0.307, 22.164], [5.279, 4.14, 21.688], [0.033, 5.556, 22.171], [3.84, 1.895, 16.51], [5.288, 8.143, 23.275], [3.45, 5.355, 20.067], [5.37, 2.607, 18.454], [7.034, 0.305, 22.172], [2.371, 7.869, 18.294], [7.032, 1.745, 23.7], [6.926, 5.189, 19.899], [0.036, 9.439, 23.638], [1.784, 6.669, 21.883], [7.197, 4.804, 16.364], [8.917, 4.254, 19.546], [1.783, 1.42, 21.879], [5.076, 10.487, 17.886], [8.78, 2.892, 23.276], [1.706, 9.212, 19.53], [0.052, 2.926, 19.652], [5.28, 7.711, 18.049], [5.725, 3.44, 16.613], [1.836, 2.629, 17.913], [1.78, 2.891, 23.272], [7.039, 9.439, 23.648], [2.012, 5.076, 17.592], [9.808, 2.014, 16.568], [3.536, 6.999, 23.694], [3.614, 10.257, 19.981], [3.38, 2.792, 19.909], [5.007, 4.146, 19.655], [0.195, 1.398, 18.388], [5.089, 0.239, 15.7], [0.033, 1.744, 23.696], [3.534, 5.556, 22.17], [8.785, 6.67, 21.884], [3.594, 1.357, 18.46], [1.799, 4.132, 19.498], [8.783, 1.422, 21.882], [2.452, 3.627, 16.129], [0.044, 0.171, 20.069], [3.538, 9.441, 23.646], [0.037, 6.997, 23.699], [2.159, 5.132, 14.754], [8.755, 9.459, 19.578], [5.291, 9.39, 21.69], [5.284, 1.418, 21.886], [8.822, 5.714, 18.163], [8.787, 8.143, 23.272], [7.033, 5.555, 22.173], [0.184, 5.391, 20.002], [10.386, 8.291, 19.237], [3.533, 0.306, 22.169], [7.024, 4.187, 23.649], [1.79, 9.39, 21.685], [1.789, 0.161, 18.14], [5.28, 2.893, 23.274], [6.994, 10.486, 20.06], [8.159, 2.82, 18.462], [5.503, 9.274, 19.366], [8.775, 4.142, 21.691], [7.038, 6.995, 23.7], [1.781, 4.14, 21.689], [6.879, 6.356, 18.023], [0.026, 4.187, 23.645], [3.529, 4.19, 23.646], [5.205, 5.123, 17.868], [0.564, 6.364, 12.946], [3.641, 9.33, 15.629], [0.3, 6.786, 17.545], [6.002, 6.859, 14.299], [4.31, 4.068, 15.405], [8.917, 0.196, 17.994], [2.014, 9.822, 14.037], [4.609, 1.102, 14.016], [8.141, 1.597, 17.205], [6.737, 1.699, 16.186], [8.024, 7.248, 15.811], [2.52, 8.337, 12.371], [3.663, 7.163, 16.408], [0.245, 5.252, 11.624], [3.84, 2.944, 13.023], [1.293, 2.532, 14.938], [5.242, 4.491, 12.606], [6.384, 5.713, 12.95], [8.384, 5.55, 15.314], [10.134, 5.529, 15.379]]}, "structure_after_r2SCAN": {"cell_angstrom": [10.5, 10.5, 29.0], "elements": "O Si O O Si O O O Si O O O Si Si O O Si O O Si Si Si O O O O O O O Si Si O O Si O Si Si O Si O O O O O O O Si O O Si O Si O Si O Si O O O Si O O O Si O O Si Si O O O O O O Hf O O Hf O Hf O Hf O O Hf O O O O O O Hf O O Hf Hf O O Hf O Hf O O O O O O Hf Hf Hf O Hf O Hf Hf O Hf O O O O Hf O O O Hf Hf O O Hf O O O Hf O O Hf O O O Hf O O O O O La O O O La O Al O O O La Al La O O Al Al O", "tags": "11101001111001111000000001101101110011010000100011111010011010010000101122212222121121212211212111112211211111222112112211221221122212111222122111111111111111111111", "positions_angstrom": [[1.42, 7.355, 15.279], [0.941, 6.028, 14.417], [5.989, 6.197, 9.211], [5.727, 4.44, 7.388], [7.626, 8.216, 11.763], [9.86, 3.636, 5.988], [4.069, 10.345, 7.727], [9.54, 5.905, 10.509], [10.309, 1.684, 14.955], [6.805, 3.647, 9.596], [7.832, 8.556, 13.345], [3.89, 1.062, 5.384], [5.192, 7.603, 6.172], [6.896, 10.34, 9.746], [8.008, 4.834, 13.638], [3.301, 5.66, 9.003], [1.726, 5.878, 9.242], [2.062, 2.992, 5.737], [9.553, 6.292, 6.146], [6.739, 4.906, 8.545], [4.602, 10.347, 6.181], [10.162, 10.208, 6.614], [0.714, 2.523, 7.924], [4.682, 3.587, 5.3], [3.867, 2.398, 7.643], [1.202, 7.363, 10.105], [3.251, 1.51, 9.914], [0.279, 1.008, 5.817], [9.169, 2.663, 9.275], [9.784, 7.382, 10.032], [3.622, 2.554, 6.023], [3.913, 7.817, 10.127], [9.067, 2.434, 14.192], [7.089, 7.993, 14.694], [6.201, 0.14, 6.349], [4.479, 6.776, 9.016], [2.511, 8.325, 10.799], [0.615, 1.34, 10.31], [4.22, 1.172, 8.669], [2.101, 9.746, 10.182], [7.399, 4.626, 5.412], [4.439, 8.884, 5.474], [8.222, 4.952, 7.859], [5.248, 6.187, 5.378], [5.637, 0.799, 9.345], [1.017, 6.368, 7.854], [5.783, 4.693, 5.795], [9.318, 7.638, 8.482], [1.36, 4.756, 10.297], [8.845, 3.505, 13.008], [6.659, 9.245, 10.917], [2.055, 0.771, 10.74], [-0.021, 0.148, 14.62], [8.778, 4.847, 6.312], [9.112, 8.437, 11.026], [7.301, 9.563, 6.852], [8.658, 9.953, 6.073], [7.895, 3.038, 11.808], [6.463, 9.238, 15.45], [10.303, 7.266, 7.238], [7.807, 0.996, 10.376], [10.142, 0.188, 8.168], [4.367, 7.405, 7.542], [7.884, 2.618, 10.255], [7.586, 9.566, 8.454], [0.325, 8.695, 6.584], [10.347, 1.604, 8.935], [0.586, 2.57, 6.309], [10.287, 3.788, 12.426], [6.732, 8.081, 6.449], [2.304, 0.984, 12.29], [7.044, 6.735, 11.696], [8.799, 9.298, 21.625], [5.3, 6.576, 21.824], [1.8, 8.05, 23.21], [7.441, 7.961, 19.099], [3.542, 1.654, 23.634], [0.046, 0.213, 22.104], [5.293, 4.046, 21.627], [0.046, 5.462, 22.111], [3.851, 1.827, 16.47], [5.302, 8.049, 23.214], [3.466, 5.276, 20.005], [5.376, 2.526, 18.411], [7.048, 0.212, 22.111], [2.405, 7.798, 18.245], [7.045, 1.651, 23.639], [6.948, 5.118, 19.849], [0.05, 9.345, 23.577], [1.798, 6.575, 21.822], [7.211, 4.708, 16.292], [8.935, 4.172, 19.488], [1.796, 1.326, 21.818], [5.091, 10.414, 17.835], [8.794, 2.798, 23.215], [1.729, 9.135, 19.457], [0.061, 2.852, 19.598], [5.324, 7.639, 17.972], [5.731, 3.365, 16.565], [1.84, 2.55, 17.871], [1.794, 2.798, 23.211], [7.053, 9.345, 23.587], [2.035, 4.998, 17.51], [9.795, 1.925, 16.522], [3.549, 6.906, 23.634], [3.628, 10.188, 19.927], [3.389, 2.719, 19.859], [5.026, 4.069, 19.6], [0.196, 1.326, 18.339], [5.104, 0.173, 15.64], [0.046, 1.651, 23.635], [3.547, 5.462, 22.109], [8.798, 6.576, 21.823], [3.608, 1.282, 18.417], [1.816, 4.058, 19.436], [8.796, 1.329, 21.822], [2.445, 3.525, 16.079], [0.049, 0.1, 20.011], [3.552, 9.348, 23.585], [0.051, 6.903, 23.638], [2.145, 4.955, 14.623], [8.77, 9.374, 19.52], [5.305, 9.296, 21.629], [5.298, 1.325, 21.825], [8.847, 5.604, 18.081], [8.8, 8.049, 23.212], [7.047, 5.461, 22.112], [0.207, 5.314, 19.933], [10.412, 8.232, 19.154], [3.547, 0.212, 22.108], [7.037, 4.094, 23.588], [1.804, 9.297, 21.624], [1.787, 0.088, 18.075], [5.294, 2.8, 23.213], [7.006, 10.397, 20.004], [8.155, 2.739, 18.425], [5.521, 9.197, 19.299], [8.788, 4.048, 21.63], [7.051, 6.902, 23.639], [1.794, 4.047, 21.628], [6.91, 6.273, 17.971], [0.039, 4.094, 23.584], [3.542, 4.097, 23.585], [5.238, 5.043, 17.812], [0.576, 6.294, 12.887], [3.661, 9.264, 15.593], [0.327, 6.711, 17.485], [6.031, 6.803, 14.27], [4.308, 3.998, 15.371], [8.903, 0.12, 17.949], [2.022, 9.791, 14.023], [4.597, 1.052, 13.983], [8.134, 1.518, 17.172], [6.739, 1.629, 16.145], [8.052, 7.163, 15.779], [2.527, 8.302, 12.359], [3.723, 7.07, 16.328], [0.236, 5.189, 11.574], [3.82, 2.938, 12.992], [1.29, 2.389, 14.922], [5.285, 4.445, 12.574], [6.426, 5.664, 12.917], [8.412, 5.469, 15.281], [10.16, 5.44, 15.324]]}, "run_times": ["melt and quench of 2 cells with the learned potential PET-MAD, 64 runs (164 atoms): 2,289 to 4,539 s each on 4 vCPUs (AMD EPYC, Intel Xeon).", "r²SCAN relaxation, 128 runs (164 atoms): 127 to 995 s each on 16 vCPUs (AMD EPYC, Intel Xeon).", "HSE06 single point, 4 runs (164 atoms): 463 to 758 s each on 16 vCPUs (AMD EPYC)."]}